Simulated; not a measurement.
{"formula": "CuAg4", "space_group": "I4/mmm", "property": "Bader charges", "method": {"name": "r²SCAN, with Bader's analysis of the density", "program": "our DFT code", "known_error": "In our tests on over 100 crystals, our DFT code's and VASP's mean charges of an element differed by 0.01 e in the median, and by about 0.3 e at most, in perchlorates, where our DFT code's match a calculation with all the electrons."}, "notes": ["Sites are numbered by element in the order of the structure's list, and are given only where an element's atoms differ by 0.05 e or more.", "A Bader charge is not an oxidation state: in a salt it's usually smaller, and in an alloy it also counts how the atoms share the space.", "Our own script averages the atoms' charges, and gives any maximum of the density on a bond between two like atoms of a non-metal or metalloid to those atoms.", "Electrons between the atoms, as in an electride, count as an atom's unless the density has a maximum there."], "caution": "The crystal's structure or ground state is in some doubt; see the notes after the results.", "structure": {"cell": {"a": 2.862, "c": 19.7}, "sites": [["Cu", "2a", 0, 0, 0], ["Ag", "4e", 0, 0, 0.1968], ["Ag", "4e", 0, 0, 0.41]], "relaxed_in": "r²SCAN", "starting_structure": "a calculated one from the Open Quantum Materials Database"}, "values": {"mean_charges_e": {"Cu": 0.12, "Ag": -0.03}, "charges_of_unlike_sites_e": {"Ag1": 0.0, "Ag2": -0.06}, "mean_basin_volumes_Å3": {"Cu": 12.6, "Ag": 17.0}}, "ground_state": {"method": "r²SCAN", "program": "our DFT code", "energy_above_hull_meV_per_atom": 52, "magnetic_order": "none"}, "notes_on_the_results": {"notes": ["The remaining notes are on the crystal's structure and ground state.", "Another structure of this formula, one from OQMD in space group P4/nmm, lies 18 meV per atom below the crystal."]}, "run_times": {"this_property": ["Our DFT code, r²SCAN single point with Bader charges (5 atoms, 1,152 k-points): 26 s on 4 vCPUs (Intel Xeon)."]}}